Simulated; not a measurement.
{"formula": "RbBiCu2F8", "space_group": "I422", "property": "relaxed structure and formation energy", "method": {"name": "r²SCAN+U (U = 3 eV on Cu)", "program": "dft", "known_error": "On oxides, oxysalts and halides of mono- and divalent Cu in our tests, each left out of the fit of its elements' energies, it missed measured formation enthalpies by 0.02 eV per atom on average. Its competing phases and elements may have used any of our builds. Put on one zero, their energies agreed within 0.13 meV per atom in nine of ten, but about one magnetic run in fifty ended in another state."}, "notes": ["A learned potential took the relaxation's first steps, and DFT finished it. No distortion of lower symmetry was looked for, except any that an order of spins or orbitals brings, so the crystal may be unstable against one.", "The values with spin–orbit coupling rest on a further run, with no atom moved and the spins started along c. All the others leave it out. In our tests on four compounds of Pb, formation energies lay 0.12 eV per atom below measured enthalpies on average without the coupling, and 0.03 below with it.", "The hull is built from a list of measured and predicted phases of these elements, in the same method. Most of those were relaxed by a learned potential and then loosely by DFT, which in a few left the potential's cell as it was.", "The energies of the metals with a U, and of O₂, F₂ and Cl₂, each have a shift that is fitted to measured formation enthalpies.", "The formation energy is relative to bcc Rb, rhombohedral Bi, Cu's fitted energy and F₂'s fitted energy.", "Our list of phases has no other structure of this formula, so none was compared.", "Its gap is called direct or indirect in the zone of the magnetic cell, which is twice as large as the crystal's primitive cell and folds its bands.", "In our tests on five chlorides and bromides, the gap in r²SCAN with a U was up to 1.5 eV too narrow. We have tested no fluoride, whose gap may be several eV too narrow.", "With spin–orbit coupling a gap in r²SCAN+U is usually too narrow, so it needn't be nearer the real one than the gap without.", "r²SCAN+U can choose the wrong magnetic order, or give one to a crystal that really has none.", "Where Cu is beyond divalent, the gap and the moments can be false: r²SCAN with a U gave both to LaCuO₃, whose films are paramagnetic metals (Wang et al., arXiv:2504.07369, 2025)."], "caution": "Some of these results are doubtful; see the notes after them.", "structure": {"cell": {"a": 5.863, "c": 10.441}, "sites": [["Rb", "2a", 0, 0, 0], ["Bi", "2b", 0, 0, 0.5], ["Cu", "4d", 0, 0.5, 0.25], ["F", "16k", 0.1346, 0.3069, 0.626]], "relaxed_in": "r²SCAN+U (U = 3 eV on Cu)", "before_relaxation": {"source": "a calculated one, made by putting other elements into a structure from the Materials Project or the Crystallography Open Database and relaxing it with the learned potential PET-OMat", "space_group": "I422", "cell": {"a": 5.955, "c": 10.523}, "sites": [["Rb", "2a", 0, 0, 0], ["Bi", "2b", 0, 0, 0.5], ["Cu", "4d", 0, 0.5, 0.25], ["F", "16k", 0.1331, 0.3066, 0.6251]]}}, "values": {"formation_energy_eV_per_atom": -2.317, "energy_above_hull_meV_per_atom": 33, "band_gap_eV": 3.07, "gap_is_direct": false, "least_direct_gap_eV": 3.25, "density_g_per_cm3": 5.31, "volume_Å3_per_atom": 14.96, "magnetic_order": "antiferromagnetic", "kind_of_order_is_decided_in_this_method": true, "net_moment_μB_per_formula_unit": 0.0, "formation_energy_with_spin_orbit_eV_per_atom": -2.264, "band_gap_with_spin_orbit_eV": 2.95, "dimensions_of_bonding": 3, "is_polar": false, "nearest_neighbours_Å": {"Cu–F": 1.89, "Bi–F": 2.36, "Rb–F": 2.76}, "neighbours": {"Rb": "8 F at 2.76 Å", "Bi": "8 F at 2.36 Å [BiF₈ square antiprism]", "Cu": "4 F at 1.89 Å [CuF₄, with angles of 88, 94 and 165°]", "F": "1 Cu at 1.89 Å, 1 Bi at 2.36 Å (Cu–F–Bi 134°) and 1 Rb at 2.76 Å"}, "shortest_distances_of_other_pairs_Å": {"Rb–Cu": 3.93, "Bi–Cu": 3.93}, "lowest_mixture_of_other_formulas": [{"formula": "RbBi3F10", "space_group": "Fm-3m", "share_of_atoms": 0.389, "formation_energy_eV_per_atom": -2.713, "structure_is_from": "the Materials Project"}, {"formula": "CuF2", "space_group": "P2_1/c", "share_of_atoms": 0.333, "formation_energy_eV_per_atom": -1.878, "structure_is_from": "the Materials Project"}, {"formula": "RbCuF3", "space_group": "I4/mcm", "share_of_atoms": 0.278, "formation_energy_eV_per_atom": -2.406, "structure_is_from": "the Materials Project"}], "energy_above_that_mixture_meV_per_atom": 33}, "notes_on_the_results": {"notes": ["Through its 8 F, Bi shares corners with 8 Cu. Through its 4 F, Cu shares corners with 4 Bi. That count leaves out Rb.", "Occupations of the d shells' natural orbitals, out of 1 for each spin, with U = 3 eV on Cu: Cu, majority 1.00 × 2, 0.99 × 2, 0.98 and minority 1.00 × 2, 0.99, 0.98, 0.23.", "The electrons with a U may settle in several states, and this is the lowest that a search found in this cell."]}, "run_times": {"relaxation_and_ground_state": ["r²SCAN+U single point, 14 runs: from 12 s (12 atoms, 32 k-points, light settings) to 46 s (12 atoms, 245 k-points, spin-polarised) on 4 vCPUs (Intel Xeon), summing to 6.0 min.", "r²SCAN+U single point, 2 runs (24 atoms, spin-polarised): 22 s (32 k-points, light settings) and 28 s (128 k-points) on 16 vCPUs (Intel Xeon).", "r²SCAN+U search for the lowest filling of the orbitals, 2 runs (spin-polarised, light settings): 23 s (24 atoms, 8 k-points) and 58 s (12 atoms, 16 k-points) on 4 vCPUs (Intel Xeon).", "r²SCAN+U relaxation (12 atoms, 75 k-points, spin-polarised, 5 steps): 50 s on 4 vCPUs (Intel Xeon).", "r²SCAN+U single point with band energies, 4 runs (24 atoms, spin-polarised): from 19 s (128 k-points, bands at 11 k-points) to 63 s (128 k-points, bands at 23 k-points) on 16 vCPUs (Intel Xeon), summing to 2.4 min.", "r²SCAN+U+SOC single point with band energies, 2 runs (24 atoms, 16 k-points): 48 s (bands at 13 k-points) and 65 s (with a search for the band edges over many further k-points) on 16 vCPUs (Intel Xeon).", "Together these used 1.9 vCPU-hours."]}}